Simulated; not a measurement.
{"formula": "AlPTe4", "space_group": "P-42c", "property": "lattice thermal conductivity", "of": {"temperature_K": 300}, "method": {"name": "the phonons' Boltzmann equation with three-phonon, four-phonon and isotope scattering, and wave-like tunnelling between branches, on forces from r²SCAN+rVV10", "program": "The DFT code, phono3py 4.13 and FourPhonon 1.3, with our own scripts for the force constants", "known_error": "In our test of r²SCAN+rVV10 near 300 K on 14 crystals of layers or chains, and none of molecules, it was typically a factor of 1.4 from the measured value, and mostly too high."}, "notes": ["The crystal is taken as perfectly ordered, and any mixing of its elements on one kind of site, as in a solid solution, would usually lower the conductivity, and greatly if their masses differ widely.", "The conductivity is a mean over directions, for the perfect lattice as it is at 0 K, whether or not that survives to this temperature.", "The force constants were fitted to the forces in 118 randomly displaced supercells, with Born charges found by perturbation theory with r²SCAN.", "Across weak bonds the value is the least sure: in three layered crystals, other random supercells moved it by 11 to 24%, and the ratio of the best direction to the worst by up to 37%.", "The strongest bonds set the cubic forces' share, which says little of a loosely held atom.", "The carriers' medians are weighted by the heat that each mode carries, and that of the free path needn't be the product of the other two. These medians follow whichever modes still carry the heat, so more scattering can raise them.", "Branches are counted from the lowest at each wavevector.", "The phonons' mesh has 847 wavevectors, and a listed mode's share of the heat is that of all its equivalent wavevectors together. The modes nearest Γ also stand for the longer waves that the mesh misses, so their shares, and those of the lowest frequencies, depend on the mesh.", "Tunnelling between branches is in the conductivity, and is left out of the shares of the heat and of the medians.", "Wavevectors q are in the reciprocal axes of the conventional cell.", "The values leave out spin–orbit coupling.", "The remaining notes are on the crystal's structure and ground state.", "Without spin–orbit coupling, a narrow gap in r²SCAN+rVV10 of a compound of Sb, Te, Hg or Tl can be too wide as well as too narrow."], "caution": "The crystal's structure or ground state is in some doubt; see the notes after the results.", "structure": {"cell": {"a": 6.741, "c": 9.166}, "sites": [["Al", "2a", 0, 0, 0.25], ["P", "2b", 0.5, 0, 0.25], ["Te", "8n", 0.1922, 0.2603, 0.5922]], "relaxed_in": "r²SCAN+rVV10", "starting_structure": "a guess, made by putting other elements into another crystal's structure, and relaxing or resizing it with learned potentials"}, "values": {"conductivity_W_per_m_K": 0.83, "conductivity_by_axis_W_per_m_K": {"a": 0.93, "b": 0.93, "c": 0.63}, "isotopically_pure_conductivity_W_per_m_K": 0.83, "conductivity_in_100_nm_grains_W_per_m_K": 0.66, "conductivity_by_axis_within_one_100_nm_grain_W_per_m_K": {"a": 0.75, "b": 0.75, "c": 0.49}, "frequency_below_which_heat_is_carried_in_100_nm_grains_cm-1": {"50%": 28, "90%": 110}, "percent_of_heat_by_the_lowest_three_branches_in_100_nm_grains": 59, "lattice_thermal_diffusivity_mm2_per_s": 0.74, "isochoric_heat_capacity_MJ_per_m3_K": 1.11, "heat_carriers": {"median_free_path_nm": 15, "median_speed_km_per_s": 1.4, "median_lifetime_ps": 10, "percent_of_heat_capacity_that_carries_half_the_heat": 1.2}, "frequency_below_which_heat_is_carried_cm-1": {"50%": 23, "90%": 104}, "percent_of_heat_by_frequency_cm-1": {"0 to 20": 43, "20 to 40": 27, "40 to 60": 6, "60 to 80": 5, "80 to 100": 7, "100 to 120": 6, "120 to 140": 1, "over 140": 4}, "percent_of_heat_by_branch": {"1": 21, "2": 24, "3": 22, "4": 2, "5": 1, "6": 1, "7 to 36": 28}, "modes_that_carry_the_most_heat": [{"branch": 3, "at": "q = (1/11, 0, 0)", "equivalent_wavevectors": 4, "frequency_cm-1": 14, "speed_km_per_s": 3.0, "lifetime_ps": 47, "percent_of_heat": 4.8}, {"branch": 3, "at": "q = (1/11, 0, 1/7)", "equivalent_wavevectors": 8, "frequency_cm-1": 18, "speed_km_per_s": 2.6, "lifetime_ps": 22, "percent_of_heat": 3.3}, {"branch": 2, "at": "q = (1/11, 0, 0)", "equivalent_wavevectors": 4, "frequency_cm-1": 7, "speed_km_per_s": 1.4, "lifetime_ps": 120, "percent_of_heat": 2.8}, {"branch": 1, "at": "q = (1/11, 0, 1/7)", "equivalent_wavevectors": 8, "frequency_cm-1": 9, "speed_km_per_s": 1.4, "lifetime_ps": 60, "percent_of_heat": 2.5}, {"branch": 2, "at": "q = (2/11, 1/11, 1/7)", "equivalent_wavevectors": 16, "frequency_cm-1": 19, "speed_km_per_s": 2.1, "lifetime_ps": 16, "percent_of_heat": 2.1}, {"branch": 2, "at": "q = (1/11, 0, 1/7)", "equivalent_wavevectors": 8, "frequency_cm-1": 10, "speed_km_per_s": 1.5, "lifetime_ps": 45, "percent_of_heat": 2.1}, {"branch": 3, "at": "q = (0, 0, 1/7)", "equivalent_wavevectors": 2, "frequency_cm-1": 12, "speed_km_per_s": 2.3, "lifetime_ps": 52, "percent_of_heat": 1.9}, {"branch": 2, "at": "q = (2/11, 1/11, 0)", "equivalent_wavevectors": 8, "frequency_cm-1": 15, "speed_km_per_s": 2.5, "lifetime_ps": 19, "percent_of_heat": 1.9}], "heat_capacity_weighted_anharmonic_linewidth_percent_of_frequency": 2.9, "cubic_forces_at_classical_thermal_displacements_percent_of_harmonic": 18, "four_phonon_percent_of_heat_carrying_phonons_scattering": 12, "tunnelling_percent_of_conductivity": 13}, "ground_state": {"method": "r²SCAN+rVV10", "program": "dft", "energy_above_hull_meV_per_atom": 109, "magnetic_order": "none"}, "notes_on_the_results": {"notes": ["The conductivity would be 13% higher without four-phonon scattering, and unchanged in the relaxation-time approximation.", "Our own correction for the longest sound waves, which phono3py's mesh samples poorly, gives 10% of the conductivity.", "The grains' walls are taken to scatter every phonon. The conductivity in grains includes 0.11 W/(m K) of tunnelling, which was calculated again with the walls' scattering added to the modes' widths. The values by axis within one grain include tunnelling.", "Tunnelling isn't calculated again for the mean values without four-phonon scattering and with one isotope of each element, but is held at 0.11 W/(m K).", "By the fitted force constants, the lowest optical mode at Γ is 41 cm⁻¹, with 98% of its kinetic energy on Te; and the lowest mode of the waves that double the cell, at X, is 16 cm⁻¹, moving the atoms mostly perpendicular to c, with 91% of its kinetic energy on Te. Under 40 cm⁻¹ the fit can be off by tens of cm⁻¹, and can hide a weak instability. A mode can be low because its atoms are heavy, so these shares needn't show which atom is held most loosely.", "A separate calculation of its harmonic spectrum, by frozen waves, found no imaginary mode at its own wavevectors.", "The remaining notes are on the crystal's structure and ground state.", "Learned potentials relaxed some other structures of this formula and put them higher, and DFT didn't calculate them, so one may still be lower."]}, "run_times": {"this_property": ["Drawing of randomly displaced supercells: 1 s on 4 vCPUs (AMD EPYC).", "r²SCAN+rVV10 single point, 122 runs: from 9 s (60 atoms, 3 k-points) to 58 s (60 atoms, 12 k-points) on 16 vCPUs, summing to 46 min.", "r²SCAN DFPT permittivity and Born charges with their ground state (12 atoms, 96 k-points, 384-point k-mesh for the density and further k-points of its own for the field's response): 2.1 min on 16 vCPUs (Intel Xeon).", "phono3py and FourPhonon, phonon Boltzmann transport with three-phonon scattering and randomly sampled four-phonon processes, after a fit of force constants to given forces (12 atoms, 847 three-phonon q-points): 6.2 min on 16 vCPUs (AMD EPYC).", "Together these used 14 vCPU-hours."]}}